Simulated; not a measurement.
{"formula": "CoNiPt4", "space_group": "P4/mmm", "property": "Bader charges", "method": {"name": "r²SCAN, with Bader's analysis of the density", "program": "our DFT code", "known_error": "In our tests on over 100 crystals, our DFT code's and VASP's mean charges of an element differed by 0.01 e in the median, and by about 0.3 e at most, in perchlorates, where our DFT code's match a calculation with all the electrons."}, "notes": ["Sites are numbered by element in the order of the structure's list, and are given only where an element's atoms differ by 0.05 e or more.", "A Bader charge is not an oxidation state: in a salt it's usually smaller, and in an alloy it also counts how the atoms share the space.", "Our own script averages the atoms' charges, and gives any maximum of the density on a bond between two like atoms of a non-metal or metalloid to those atoms.", "Electrons between the atoms, as in an electride, count as an atom's unless the density has a maximum there.", "The values leave out spin–orbit coupling.", "The remaining notes are on the crystal's structure and ground state.", "r²SCAN puts the magnetic metals Cr, Fe and Co too low in energy beside many of their compounds, so one that has been made can seem unstable, most of all where that element is among its competing phases.", "r²SCAN can give a metal moments that are too large, or that the real one lacks, and can choose the wrong order."], "structure": {"cell": {"a": 2.722, "c": 11.287}, "sites": [["Co", "1a", 0, 0, 0], ["Ni", "1d", 0.5, 0.5, 0.5], ["Pt", "2g", 0, 0, 0.3451], ["Pt", "2h", 0.5, 0.5, 0.1588]], "relaxed_in": "r²SCAN", "starting_structure": "a calculated one from the Alexandria database"}, "values": {"mean_charges_e": {"Co": 0.65, "Ni": 0.5, "Pt": -0.29}, "charges_of_unlike_sites_e": {"Pt1": -0.25, "Pt2": -0.32}, "mean_basin_volumes_Å3": {"Co": 9.7, "Ni": 9.6, "Pt": 16.1}}, "ground_state": {"method": "r²SCAN", "program": "our DFT code", "energy_above_hull_meV_per_atom": 4, "magnetic_order": "ferromagnetic"}, "run_times": {"this_property": ["Our DFT code, r²SCAN single point with Bader charges (6 atoms, 1,296 k-points, spin-polarised): 2.0 min on 4 vCPUs (AMD EPYC)."]}}